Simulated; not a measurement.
{"formula": "Ba7Ag(BO3)6", "space_group": "P-1", "property": "Raman spectrum", "method": {"name": "harmonic modes at Γ, from force constants by displacements in r²SCAN", "program": "The DFT code, with our own scripts for the modes and their symmetries", "known_error": "In our tests on 11 magnets with a gap, ten of them with a U, half of 62 measured Raman lines were met within 1.2%, and nine in ten within 3.8%."}, "notes": ["Only a few kinds of bond are examined in naming a mode's motion, so it may also stretch others.", "Scattering by magnons is left out.", "The remaining notes are on the crystal's structure and ground state.", "r²SCAN can choose the wrong magnetic order, or give one to a crystal that really has none."], "caution": "The crystal's structure or ground state is in some doubt; see the notes after the results.", "values": {"lines_allowed_by_symmetry": 45, "strongest_line_cm-1": null, "strongest_line_percent_of_area": null, "strongest_line_efficiency_1e-9_per_cm_per_sr": null, "total_efficiency_1e-9_per_cm_per_sr": null, "lines": [{"frequency_cm-1": 63, "symmetry": "Ag", "kinetic_energy_and_motion": "Ba 86%"}, {"frequency_cm-1": 67, "symmetry": "Ag", "kinetic_energy_and_motion": "Ba 88%"}, {"frequency_cm-1": 71, "symmetry": "Ag", "kinetic_energy_and_motion": "Ba 96%"}, {"frequency_cm-1": 77, "symmetry": "Ag", "kinetic_energy_and_motion": "Ba 82%, O 16%"}, {"frequency_cm-1": 89, "symmetry": "Ag", "kinetic_energy_and_motion": "Ba 88%"}, {"frequency_cm-1": 95, "symmetry": "Ag", "kinetic_energy_and_motion": "Ba 88%"}, {"frequency_cm-1": 99, "symmetry": "Ag", "kinetic_energy_and_motion": "Ba 89%"}, {"frequency_cm-1": 112, "symmetry": "Ag", "kinetic_energy_and_motion": "Ba 53%, O 41%"}, {"frequency_cm-1": 125, "symmetry": "Ag", "kinetic_energy_and_motion": "Ba 87%"}, {"frequency_cm-1": 135, "symmetry": "Ag", "kinetic_energy_and_motion": "Ba 57%, O 40%"}, {"frequency_cm-1": 142, "symmetry": "Ag", "kinetic_energy_and_motion": "O 75%; shifts BO₃ groups"}, {"frequency_cm-1": 149, "symmetry": "Ag", "kinetic_energy_and_motion": "O 78%; shifts BO₃ groups"}, {"frequency_cm-1": 159, "symmetry": "Ag", "kinetic_energy_and_motion": "O 79%; shifts BO₃ groups"}, {"frequency_cm-1": 177, "symmetry": "Ag", "kinetic_energy_and_motion": "O 84%"}, {"frequency_cm-1": 186, "symmetry": "Ag", "kinetic_energy_and_motion": "O 91%; turns BO₃ groups"}, {"frequency_cm-1": 194, "symmetry": "Ag", "kinetic_energy_and_motion": "O 92%; turns BO₃ groups"}, {"frequency_cm-1": 200, "symmetry": "Ag", "kinetic_energy_and_motion": "O 89%; turns BO₃ groups"}, {"frequency_cm-1": 219, "symmetry": "Ag", "kinetic_energy_and_motion": "O 83%; shifts BO₃ groups"}, {"frequency_cm-1": 223, "symmetry": "Ag", "kinetic_energy_and_motion": "O 87%"}, {"frequency_cm-1": 224, "symmetry": "Ag", "kinetic_energy_and_motion": "O 80%; shifts BO₃ groups"}, {"frequency_cm-1": 233, "symmetry": "Ag", "kinetic_energy_and_motion": "O 89%; turns BO₃ groups"}, {"frequency_cm-1": 244, "symmetry": "Ag", "kinetic_energy_and_motion": "O 88%"}, {"frequency_cm-1": 253, "symmetry": "Ag", "kinetic_energy_and_motion": "O 85%; shifts BO₃ groups"}, {"frequency_cm-1": 263, "symmetry": "Ag", "kinetic_energy_and_motion": "O 87%"}, {"frequency_cm-1": 266, "symmetry": "Ag", "kinetic_energy_and_motion": "O 94%; turns BO₃ groups"}, {"frequency_cm-1": 274, "symmetry": "Ag", "kinetic_energy_and_motion": "O 92%; turns BO₃ groups"}, {"frequency_cm-1": 320, "symmetry": "Ag", "kinetic_energy_and_motion": "O 91%; turns BO₃ groups"}, {"frequency_cm-1": 496, "symmetry": "Ag", "kinetic_energy_and_motion": "O 88%; bends BO₃ groups"}, {"frequency_cm-1": 536, "symmetry": "Ag", "kinetic_energy_and_motion": "O 91%; bends BO₃ groups"}, {"frequency_cm-1": 546, "symmetry": "Ag", "kinetic_energy_and_motion": "O 92%; bends BO₃ groups"}, {"frequency_cm-1": 551, "symmetry": "Ag", "kinetic_energy_and_motion": "O 90%; bends BO₃ groups"}, {"frequency_cm-1": 577, "symmetry": "Ag", "kinetic_energy_and_motion": "O 90%; bends BO₃ groups"}, {"frequency_cm-1": 581, "symmetry": "Ag", "kinetic_energy_and_motion": "O 90%; bends BO₃ groups"}, {"frequency_cm-1": 730, "symmetry": "Ag", "kinetic_energy_and_motion": "B 78%, O 22%; bends BO₃ groups"}, {"frequency_cm-1": 749, "symmetry": "Ag", "kinetic_energy_and_motion": "B 79%, O 20%; bends BO₃ groups"}, {"frequency_cm-1": 751, "symmetry": "Ag", "kinetic_energy_and_motion": "B 78%, O 22%; bends BO₃ groups"}, {"frequency_cm-1": 872, "symmetry": "Ag", "kinetic_energy_and_motion": "O 96%; stretches B–O"}, {"frequency_cm-1": 879, "symmetry": "Ag", "kinetic_energy_and_motion": "O 95%; stretches B–O"}, {"frequency_cm-1": 891, "symmetry": "Ag", "kinetic_energy_and_motion": "O 98%; stretches B–O symmetrically"}, {"frequency_cm-1": 1119, "symmetry": "Ag", "kinetic_energy_and_motion": "B 69%, O 31%; stretches B–O antisymmetrically"}, {"frequency_cm-1": 1146, "symmetry": "Ag", "kinetic_energy_and_motion": "B 68%, O 32%; stretches B–O antisymmetrically"}, {"frequency_cm-1": 1173, "symmetry": "Ag", "kinetic_energy_and_motion": "B 71%, O 29%; stretches B–O antisymmetrically"}, {"frequency_cm-1": 1252, "symmetry": "Ag", "kinetic_energy_and_motion": "B 71%, O 29%; stretches B–O antisymmetrically"}, {"frequency_cm-1": 1316, "symmetry": "Ag", "kinetic_energy_and_motion": "B 73%, O 27%; stretches B–O antisymmetrically"}, {"frequency_cm-1": 1326, "symmetry": "Ag", "kinetic_energy_and_motion": "B 74%, O 26%; stretches B–O antisymmetrically"}], "optical_modes_by_where_symmetry_allows_them": {"Raman": "45Ag", "infrared": "48Au"}}, "structure": {"cell": {"a": 8.102, "b": 8.13, "c": 8.47, "alpha": 106.38, "beta": 105.25, "gamma": 105.46}, "sites": [["Ag", "1a", 0, 0, 0], ["Ba", "1h", 0.5, 0.5, 0.5], ["Ba", "2i", 0.1569, 0.7754, 0.6682], ["Ba", "2i", 0.2338, 0.3409, 0.8431], ["Ba", "2i", 0.3282, 0.8418, 0.2296], ["B", "2i", 0.1198, 0.4371, 0.1904], ["B", "2i", 0.1933, 0.1127, 0.4607], ["B", "2i", 0.4373, 0.1906, 0.1085], ["O", "2i", 0.0147, 0.7389, 0.9265], ["O", "2i", 0.0562, 0.5484, 0.2925], ["O", "2i", 0.0694, 0.9767, 0.3009], ["O", "2i", 0.1942, 0.2885, 0.5082], ["O", "2i", 0.258, 0.0793, 0.9816], ["O", "2i", 0.2933, 0.4922, 0.19], ["O", "2i", 0.3107, 0.0626, 0.5702], ["O", "2i", 0.4476, 0.7167, 0.9565], ["O", "2i", 0.4905, 0.1916, 0.275]], "relaxed_in": "r²SCAN", "starting_structure": "a guess, made by putting other elements into another crystal's structure, and relaxing or resizing it with learned potentials"}, "ground_state": {"method": "r²SCAN", "program": "dft", "energy_above_hull_meV_per_atom": 13, "magnetic_order": "ferromagnetic", "kind_of_order_is_decided_in_this_method": false}, "notes_on_the_results": {"notes": ["The lines' areas aren't calculated. The DFT code gives a magnet's only in a GGA, and in PBEsol without a U this one has no gap, or almost none.", "A separate calculation of its harmonic spectrum, by frozen waves, found no imaginary mode at its own wavevectors.", "The remaining notes are on the crystal's structure and ground state.", "The crystal's relaxation began in space group R-3 with 32 atoms in the primitive cell, and didn't keep that symmetry.", "The magnetic order is undecided, since the lowest states are too close to rank with confidence.", "In r²SCAN, a gap as narrow as this crystal's is often half the real one, or less."]}, "run_times": {"this_property": ["r²SCAN finite-difference Γ-point phonons with their ground state (32 atoms, 96 k-points, spin-polarised): 90 min on 16 vCPUs (Intel Xeon).", "PBEsol single point (32 atoms, 3×3×3 k-mesh, spin-polarised): 26 s on 16 vCPUs (Intel Xeon).", "Together these used 24 vCPU-hours."]}}